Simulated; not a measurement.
{"formula": "Ca2NBr", "space_group": "R-3m", "property": "spin–orbit splittings at the band edges", "method": {"name": "r²SCAN with spin–orbit coupling", "program": "dft", "known_error": "In our tests on 11 semiconductors with no atom heavier than tellurium, r²SCAN's split-off energies were typically 5% under the measured ones (in Carrier and Wei, arXiv:cond-mat/0403409), while its gaps are usually too narrow, and its spin splittings have had only one test against measurement (Sakano et al., arXiv:1205.3005)."}, "notes": ["The bands, and so the gap, were made self-consistent with spin–orbit coupling, with no atom moved.", "The crystal has an inversion, which with time reversal keeps every level twofold, so no band's spins are split.", "Coordinates of k are in the reciprocal axes of the conventional cell.", "The remaining notes are on the crystal's structure and ground state.", "The gap in r²SCAN is typically 20 to 30% too narrow, by our tests."], "values": {"r²SCAN_gap_without_the_coupling_eV": 2.8, "r²SCAN_gap_with_the_coupling_eV": 2.8, "valence_top_at": "zone-boundary point k = (0, 0.5, 1)", "conduction_bottom_at": "zone-boundary point k = (0, 0.5, 1)", "valence_spin_splitting_meV": 0, "valence_spin_splitting_coefficient_α_eV_Å": 0, "conduction_spin_splitting_meV": 0, "conduction_spin_splitting_coefficient_α_eV_Å": 0}, "structure": {"cell": {"a": 3.701, "c": 20.581}, "sites": [["Ca", "6c", 0, 0, 0.2744], ["N", "3a", 0, 0, 0], ["Br", "3b", 0, 0, 0.5]], "relaxed_in": "r²SCAN", "starting_structure": "a calculated one from the Materials Project"}, "ground_state": {"method": "r²SCAN", "program": "dft", "energy_above_hull_meV_per_atom": 0, "magnetic_order": "none"}, "notes_on_the_results": {"notes": ["Without the coupling, neither edge is a threefold level that lies clear of the other bands, so no split-off energy is given."]}, "run_times": {"this_property": ["r²SCAN+SOC single point with band energies (4 atoms, 108 k-points, with a search for the band edges over many further k-points): 5 s on 4 vCPUs (AMD EPYC)."]}}